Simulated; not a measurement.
{"formula": "La2ScIn", "space_group": "P2_1/m", "property": "Bader charges", "method": {"name": "r²SCAN, with Bader's analysis of the density", "program": "our DFT code", "known_error": "In our tests on over 100 crystals, our DFT code's and VASP's mean charges of an element differed by 0.01 e in the median, and by about 0.3 e at most, in perchlorates, where our DFT code's match a calculation with all the electrons."}, "notes": ["Sites are numbered by element in the order of the structure's list, and are given only where an element's atoms differ by 0.05 e or more.", "A Bader charge is not an oxidation state: in a salt it's usually smaller, and in an alloy it also counts how the atoms share the space.", "Our own script averages the atoms' charges, and gives any maximum of the density on a bond between two like atoms of a non-metal or metalloid to those atoms.", "Electrons between the atoms, as in an electride, count as an atom's unless the density has a maximum there."], "caution": "The crystal's structure or ground state is in some doubt; see the notes after the results.", "values": {"mean_charges_e": {"La": 0.57, "Sc": 0.75, "In": -1.9}, "charges_of_unlike_sites_e": {"La1": 0.63, "La2": 0.52}, "mean_basin_volumes_Å3": {"La": 31.2, "Sc": 20.4, "In": 40.4}}, "structure": {"cell": {"a": 6.92, "b": 5.245, "c": 7.025, "beta": 104.76}, "sites": [["La", "2e", 0.1669, 0.25, 0.4075], ["La", "2e", 0.1757, 0.25, 0.9238], ["Sc", "2e", 0.6041, 0.25, 0.7769], ["In", "2e", 0.6285, 0.25, 0.2868]], "relaxed_in": "r²SCAN", "starting_structure": "a calculated one from the Alexandria database"}, "ground_state": {"method": "r²SCAN", "program": "our DFT code", "energy_above_hull_meV_per_atom": 82, "magnetic_order": "antiferromagnetic"}, "notes_on_the_results": {"notes": ["The remaining notes are on the crystal's structure and ground state.", "DFT often gives a metal weak moments that the real one lacks, so this one's may not be real."]}, "run_times": {"this_property": ["Our DFT code, r²SCAN single point with Bader charges (16 atoms, 180 k-points, spin-polarised): 99 s on 16 vCPUs (Intel Xeon)."]}}